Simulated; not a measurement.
{"formula": "CsGdW2O8", "space_group": "P-3m1", "property": "band gap", "method": {"name": "HSE06, without phonons or spin–orbit coupling, but for the values that name the coupling", "program": "dft", "known_error": "In our tests on 35 oxides of early transition metals to which it gave over 4 eV, HSE06's gap was always wider than the measured one, mostly an edge of absorption, by 1.0 eV on average."}, "notes": ["The least direct gap is taken within one spin.", "That is with the moments along c, and is only an estimate, since a magnet's band edges may be other states in the two methods.", "The remaining notes are on the crystal's structure and ground state.", "r²SCAN can choose the wrong magnetic order, or give one to a crystal that really has none."], "caution": "The crystal's structure or ground state is in some doubt; see the notes after the results.", "values": {"band_gap_eV": 6.12, "gap_type": "indirect", "valence_top_at": "M", "conduction_bottom_at": "Γ", "least_direct_gap_eV": 6.21, "least_direct_gap_at": "Γ", "band_gap_with_spin_orbit_eV": 6.02}, "structure": {"cell": {"a": 6.072, "c": 8.232}, "sites": [["Cs", "1a", 0, 0, 0], ["Gd", "1b", 0, 0, 0.5], ["W", "2d", "1/3", "2/3", 0.261], ["O", "2d", "1/3", "2/3", 0.0499], ["O", "6i", 0.172, 0.828, 0.3307]], "relaxed_in": "r²SCAN", "starting_structure": "a calculated one from the Open Quantum Materials Database"}, "ground_state": {"method": "r²SCAN", "program": "dft", "energy_above_hull_meV_per_atom": 32, "band_gap_eV": 5.05, "band_gap_with_spin_orbit_eV": 4.95, "magnetic_order": "ferromagnetic", "kind_of_order_is_decided_in_this_method": false}, "notes_on_the_results": {"notes": ["Both edges belong to the majority spin.", "The gap with spin–orbit coupling is HSE06's, less the 0.10 eV that the coupling takes from the gap in r²SCAN on this structure.", "The remaining notes are on the crystal's structure and ground state.", "The crystal lies 32 meV per atom above another structure of this formula, one from the Materials Project in space group C2/c.", "The magnetic order is undecided, since the lowest states are too close to rank with confidence.", "The gap depends on the order: in r²SCAN and on the same k-points, another state, with opposed spins and no net moment, has a gap that is 0.08 eV wider."]}, "run_times": {"this_property": ["HSE06 single point with band energies (12 atoms, 18 k-points, bands at 2 k-points, spin-polarised): 14 s on 16 vCPUs (AMD EPYC)."]}}